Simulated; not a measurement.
{"material": "amorphous Ta₀.₆Zn₀.₄O₁.₉ on InAs", "family": "amorphous insulators on silicon, germanium and other cubic channels", "design": {"channel": "InAs", "host": "Ta", "guest": "Zn", "share": 0.4, "nitrogen": 0}, "what": "one cell of amorphous Ta₀.₆Zn₀.₄O₁.₉", "formula": "Ta22Zn15O70", "method": "Quenched from the melt with the learned potential PET-MAD, which also gave the vibrations, and relaxed with its cell in r²SCAN (our DFT code). The gap with vibrations is from one snapshot, so its difference from the gap at rest is noisy. A gap is at Γ. It passes over one filled level for every 20 anions, and up to as many empty ones that are spread over fewer than ten atoms. The optical permittivity is from r²SCAN in VASP.", "check_against_measurements": {"summary": "This method failed its check, against internal photoemission from one group on 12 channels and photoemission from seven groups on silicon. Between channels, a change in the insulator's conduction edge over the channel's valence edge was 0.68 eV off (root mean square), where 0.5 was allowed and predicting no change gives 0.70. A change of insulator was 0.69 eV off for electrons, against 0.64, and 0.87 for holes, against 0.92. Without silica, both were about twice as far off as predicting no change. Against internal photoemission, the conduction edges of insulators other than silica lay 0.5 eV too low on silicon, on average, and 0.5 eV too high on germanium. Barriers for holes were 0.7 eV too high on average, and Al₂O₃'s and HfO₂'s on silicon 0.9 to 2.3 eV too high. Nine of the alloy channels weren't compared, SiGe among them. The channel's gap, which the barrier for electrons subtracts, is unchecked, as are the density, the permittivity and the bonds.", "properties": {}}, "caveats": ["By our own rule, a cell is partly crystallised if its cations' strongest Bragg peak is over half a perfect crystal's. Glassy ones have 0.15 to 0.4 of it, and some lie between.", "The hybrid's gaps of these glasses can miss those of real films by about 2 eV either way. Silica's is 9.9 eV against a measured 8.9 (Afanas'ev and Stesmans, 2000)."], "quench_ps": 13.8, "partly_crystallised": false, "density_g_cm3": 6.539, "optical_permittivity_zz": 3.744, "gap_ev": {"r2scan": 3.853, "hse06": 5.012, "dielectric_dependent_pbe0": 5.942, "dielectric_dependent_pbe0_with_vibrations": 5.654}, "cations": {"Ta": {"anions_around": 5.545, "median_bond_angstrom": 1.958}, "Zn": {"anions_around": 4.133, "median_bond_angstrom": 1.988}}, "largest_force_left_ev_angstrom": 0.135, "structure_from_learned_potential": {"lattice_angstrom": [[11.771, 0.0, 0.0], [0.0, 11.771, 0.0], [0.0, 0.0, 11.771]], "sites_fractional": [["O", 0.4579, 0.6541, 0.3939], ["Zn", 0.2274, 0.6173, 0.1687], ["O", 0.9, 0.9736, 0.1069], ["O", 0.3699, 0.8293, 0.0303], ["Ta", 0.1039, 0.3001, 0.8009], ["Ta", 0.967, 0.7514, 0.531], ["Ta", 0.045, 0.444, 0.2061], ["Ta", 0.5245, 0.607, 0.2457], ["Ta", 0.8277, 0.8432, 0.0536], ["Ta", 0.4353, 0.6788, 0.0003], ["O", 0.2302, 0.1926, 0.8239], ["O", 0.5369, 0.2727, 0.9461], ["O", 0.7206, 0.2968, 0.2108], ["O", 0.3842, 0.6593, 0.1764], ["O", 0.86, 0.7945, 0.9062], ["O", 0.4269, 0.0653, 0.9049], ["O", 0.2533, 0.5739, 0.4723], ["Ta", 0.4859, 0.3351, 0.6272], ["O", 0.6029, 0.2116, 0.6232], ["O", 0.5702, 0.3632, 0.4667], ["O", 0.5123, 0.2853, 0.1734], ["O", 0.8055, 0.2575, 0.7604], ["O", 0.2037, 0.4271, 0.1822], ["Ta", 0.6548, 0.2492, 0.0625], ["O", 0.2851, 0.602, 0.9953], ["O", 0.3742, 0.2464, 0.5471], ["O", 0.7469, 0.0424, 0.4799], ["O", 0.9738, 0.8267, 0.3705], ["O", 0.0482, 0.6086, 0.8887], ["O", 0.3453, 0.2092, 0.2972], ["O", 0.1178, 0.7799, 0.5625], ["O", 0.5665, 0.631, 0.0869], ["Zn", 0.0352, 0.7545, 0.2342], ["Zn", 0.9061, 0.6577, 0.8269], ["Zn", 0.6567, 0.6811, 0.4785], ["O", 0.514, 0.9768, 0.3003], ["O", 0.0805, 0.9027, 0.7473], ["O", 0.0027, 0.1294, 0.9907], ["O", 0.0884, 0.3687, 0.6594], ["Zn", 0.5302, 0.6672, 0.7572], ["O", 0.702, 0.3983, 0.9958], ["Ta", 0.2149, 0.8269, 0.6963], ["O", 0.3415, 0.7526, 0.6073], ["O", 0.8179, 0.6702, 0.4485], ["O", 0.0137, 0.577, 0.5161], ["O", 0.845, 0.0169, 0.8199], ["O", 0.6099, 0.4221, 0.7278], ["Zn", 0.9169, 0.8926, 0.7485], ["Ta", 0.4738, 0.1053, 0.2225], ["O", 0.0049, 0.261, 0.1942], ["Zn", 0.8674, 0.2773, 0.2961], ["Ta", 0.5869, 0.362, 0.3051], ["Ta", 0.2464, 0.9232, 0.0915], ["O", 0.3558, 0.0313, 0.1462], ["O", 0.1887, 0.9646, 0.9574], ["Zn", 0.8607, 0.4312, 0.9722], ["Zn", 0.6179, 0.8812, 0.2307], ["O", 0.4188, 0.3061, 0.7653], ["Ta", 0.8903, 0.1566, 0.866], ["O", 0.9725, 0.3287, 0.8864], ["O", 0.4168, 0.4807, 0.6048], ["Zn", 0.3386, 0.3394, 0.1726], ["Zn", 0.5678, 0.432, 0.9003], ["O", 0.1701, 0.7963, 0.1562], ["O", 0.577, 0.1827, 0.3524], ["O", 0.8093, 0.4531, 0.5849], ["Zn", 0.1545, 0.0394, 0.8157], ["Ta", 0.3819, 0.2114, 0.9012], ["O", 0.6765, 0.8537, 0.0813], ["O", 0.0274, 0.1522, 0.7688], ["Ta", 0.1929, 0.5773, 0.8578], ["O", 0.1333, 0.0307, 0.1759], ["O", 0.6592, 0.5057, 0.2903], ["O", 0.0831, 0.5978, 0.2492], ["Ta", 0.6712, 0.1814, 0.4819], ["Ta", 0.768, 0.4076, 0.7237], ["O", 0.5572, 0.6628, 0.6008], ["Ta", 0.1412, 0.492, 0.5542], ["Ta", 0.0012, 0.1025, 0.1471], ["Ta", 0.3954, 0.6252, 0.5335], ["O", 0.4536, 0.4568, 0.2708], ["O", 0.4799, 0.5651, 0.8808], ["O", 0.244, 0.7332, 0.8196], ["O", 0.9662, 0.4769, 0.0797], ["Ta", 0.8702, 0.9645, 0.3986], ["O", 0.5915, 0.1001, 0.1117], ["O", 0.1795, 0.113, 0.4659], ["Zn", 0.867, 0.5056, 0.4468], ["O", 0.4945, 0.7753, 0.8711], ["O", 0.9096, 0.7309, 0.6789], ["O", 0.925, 0.0844, 0.3085], ["O", 0.1982, 0.4152, 0.8692], ["Ta", 0.2612, 0.232, 0.4348], ["O", 0.3221, 0.2548, 0.0359], ["O", 0.769, 0.893, 0.3073], ["O", 0.823, 0.5161, 0.8261], ["O", 0.3042, 0.9492, 0.7347], ["Zn", 0.7975, 0.718, 0.2904], ["O", 0.8836, 0.7311, 0.1546], ["O", 0.1687, 0.3657, 0.4489], ["Zn", 0.4117, 0.9142, 0.8637], ["O", 0.196, 0.5599, 0.6908], ["O", 0.7819, 0.1808, 0.993], ["O", 0.9344, 0.4291, 0.3266], ["O", 0.6312, 0.7236, 0.3046], ["O", 0.7884, 0.2711, 0.4405], ["O", 0.9048, 0.9052, 0.5522]]}, "structure_after_r2scan": {"lattice_angstrom": [[11.633, 0.149, -0.21], [0.149, 11.838, 0.303], [-0.21, 0.303, 11.227]], "sites_fractional": [["O", 0.4759, 0.6551, 0.3819], ["Zn", 0.2385, 0.6044, 0.1744], ["O", 0.9032, 0.9989, 0.1014], ["O", 0.365, 0.8288, 0.0134], ["Ta", 0.0945, 0.2917, 0.7846], ["Ta", 0.9659, 0.7321, 0.5286], ["Ta", 0.0508, 0.4393, 0.2156], ["Ta", 0.5442, 0.6041, 0.2364], ["Ta", 0.8315, 0.8802, 0.0176], ["Ta", 0.4347, 0.6775, 0.9864], ["O", 0.2227, 0.1857, 0.8157], ["O", 0.5271, 0.2629, 0.9572], ["O", 0.7307, 0.2799, 0.2222], ["O", 0.3953, 0.6551, 0.1663], ["O", 0.8504, 0.7901, 0.8816], ["O", 0.4241, 0.0624, 0.9066], ["O", 0.2709, 0.5686, 0.4567], ["Ta", 0.4786, 0.3379, 0.6396], ["O", 0.5621, 0.1923, 0.6407], ["O", 0.5609, 0.3638, 0.4844], ["O", 0.5133, 0.2704, 0.1974], ["O", 0.7844, 0.227, 0.7092], ["O", 0.2142, 0.431, 0.1803], ["Ta", 0.6499, 0.236, 0.0739], ["O", 0.2933, 0.5817, 0.9927], ["O", 0.3429, 0.2852, 0.5553], ["O", 0.7797, 0.0642, 0.5119], ["O", 0.9748, 0.84, 0.3662], ["O", 0.052, 0.6123, 0.8999], ["O", 0.3422, 0.1908, 0.3179], ["O", 0.1207, 0.7711, 0.551], ["O", 0.5783, 0.637, 0.0716], ["Zn", 0.0426, 0.759, 0.2304], ["Zn", 0.8968, 0.6402, 0.841], ["Zn", 0.6606, 0.7072, 0.4592], ["O", 0.5234, 0.9676, 0.3346], ["O", 0.0778, 0.8924, 0.7392], ["O", 0.9985, 0.1691, 0.9817], ["O", 0.1094, 0.3515, 0.6335], ["Zn", 0.5513, 0.6756, 0.7527], ["O", 0.6634, 0.404, 0.034], ["Ta", 0.215, 0.8204, 0.6861], ["O", 0.3463, 0.7557, 0.5952], ["O", 0.8237, 0.6744, 0.4321], ["O", 0.021, 0.5736, 0.4914], ["O", 0.8493, 0.0014, 0.8604], ["O", 0.6212, 0.394, 0.7375], ["Zn", 0.9141, 0.879, 0.7449], ["Ta", 0.4734, 0.0964, 0.2527], ["O", 0.0345, 0.2624, 0.208], ["Zn", 0.8812, 0.2659, 0.3202], ["Ta", 0.6059, 0.35, 0.3229], ["Ta", 0.2519, 0.9221, 0.0919], ["O", 0.369, 0.0166, 0.1593], ["O", 0.1741, 0.9694, 0.9569], ["Zn", 0.8112, 0.4552, 0.022], ["Zn", 0.6193, 0.9036, 0.2143], ["O", 0.4008, 0.3254, 0.7836], ["Ta", 0.879, 0.155, 0.8493], ["O", 0.9341, 0.3343, 0.8184], ["O", 0.4332, 0.4979, 0.6229], ["Zn", 0.3491, 0.3398, 0.1762], ["Zn", 0.5525, 0.4259, 0.8971], ["O", 0.1859, 0.7967, 0.168], ["O", 0.5891, 0.1749, 0.3895], ["O", 0.8175, 0.4691, 0.5973], ["Zn", 0.1534, 0.0312, 0.7954], ["Ta", 0.3712, 0.2068, 0.9083], ["O", 0.6842, 0.8813, 0.0603], ["O", 0.0152, 0.1417, 0.7555], ["Ta", 0.1892, 0.5639, 0.8576], ["O", 0.141, 0.0327, 0.1782], ["O", 0.6792, 0.5007, 0.3108], ["O", 0.0821, 0.5966, 0.242], ["Ta", 0.6835, 0.1887, 0.5298], ["Ta", 0.7859, 0.3992, 0.7351], ["O", 0.5732, 0.6751, 0.5911], ["Ta", 0.1515, 0.4909, 0.5318], ["Ta", 0.0107, 0.1153, 0.1461], ["Ta", 0.4095, 0.6315, 0.5279], ["O", 0.4782, 0.4546, 0.2612], ["O", 0.4795, 0.5693, 0.8669], ["O", 0.2507, 0.7172, 0.8125], ["O", 0.9587, 0.4625, 0.0802], ["Ta", 0.8752, 0.9704, 0.4078], ["O", 0.5993, 0.0896, 0.1393], ["O", 0.1612, 0.1235, 0.4933], ["Zn", 0.8278, 0.5002, 0.4262], ["O", 0.5051, 0.7807, 0.8623], ["O", 0.924, 0.6898, 0.6776], ["O", 0.9274, 0.0985, 0.3134], ["O", 0.1664, 0.4011, 0.8754], ["Ta", 0.2411, 0.2358, 0.4373], ["O", 0.3149, 0.2392, 0.0508], ["O", 0.7596, 0.9162, 0.3203], ["O", 0.7957, 0.5136, 0.8506], ["O", 0.2987, 0.9471, 0.7224], ["Zn", 0.8085, 0.7473, 0.2706], ["O", 0.8942, 0.7672, 0.1324], ["O", 0.1509, 0.375, 0.4071], ["Zn", 0.4179, 0.9179, 0.8519], ["O", 0.1889, 0.5467, 0.6844], ["O", 0.7696, 0.1993, 0.9713], ["O", 0.9308, 0.4227, 0.329], ["O", 0.6425, 0.7334, 0.2801], ["O", 0.7647, 0.3017, 0.4463], ["O", 0.8925, 0.8823, 0.564]]}, "run_times": ["r²SCAN and HSE06 on the channel's crystal in our DFT code (8 atoms): 52 s on 16 vCPUs (AMD EPYC).", "melt, quench and vibrations of the glass with PET-MAD, 6 runs (107 atoms): 2,468 to 2,674 s each on 4 vCPUs (AMD EPYC).", "r²SCAN relaxation of the glass in our DFT code, 6 runs (107 atoms): 416 to 2,277 s each on 16 vCPUs (AMD EPYC, Intel Xeon).", "levels of the glass in our DFT code, once with HSE06 and twice with dielectric-dependent PBE0, 6 runs (107 atoms): 409 to 850 s each on 16 vCPUs (Intel Xeon).", "melt and quench of the insulator on the channel with PET-MAD, 10 runs (265 atoms): 716 to 1,541 s each on 16 vCPUs (AMD EPYC, Intel Xeon).", "r²SCAN relaxation of the stack in our DFT code, 10 runs (265 atoms): 433 to 1,535 s each on 16 vCPUs (AMD EPYC, Intel Xeon)."]}